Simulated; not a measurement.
{"formula": "Sc5CP2", "space_group": "Pbam", "property": "Bader charges", "method": {"name": "r²SCAN, with Bader's analysis of the density", "program": "our DFT code", "known_error": "In our tests on over 100 crystals, our DFT code's and VASP's mean charges of an element differed by 0.01 e in the median, and by about 0.3 e at most, in perchlorates, where our DFT code's match a calculation with all the electrons."}, "notes": ["Sites are numbered by element in the order of the structure's list, and are given only where an element's atoms differ by 0.05 e or more.", "A Bader charge is not an oxidation state: in a salt it's usually smaller, and in an alloy it also counts how the atoms share the space.", "Our own script averages the atoms' charges, and gives any maximum of the density on a bond between two like atoms of a non-metal or metalloid to those atoms.", "Electrons between the atoms, as in an electride, count as an atom's unless the density has a maximum there."], "structure": {"cell": {"a": 7.172, "b": 10.354, "c": 3.682}, "sites": [["Sc", "2a", 0, 0, 0], ["Sc", "4g", 0.1299, 0.3049, 0], ["Sc", "4h", 0.1816, 0.5634, 0.5], ["C", "2c", 0, 0.5, 0], ["P", "4h", 0.0833, 0.826, 0.5]], "relaxed_in": "r²SCAN", "starting_structure": "a calculated one from the Alexandria database"}, "values": {"mean_charges_e": {"Sc": 1.35, "C": -2.45, "P": -2.15}, "charges_of_unlike_sites_e": {"Sc1": 0.9, "Sc2": 1.5, "Sc3": 1.42}, "mean_basin_volumes_Å3": {"Sc": 12.4, "C": 19.4, "P": 27.5}}, "ground_state": {"method": "r²SCAN", "program": "our DFT code", "energy_above_hull_meV_per_atom": 24, "magnetic_order": "none"}, "run_times": {"this_property": ["Our DFT code, r²SCAN single point with Bader charges (16 atoms, 336 k-points): 16 s on 16 vCPUs (AMD EPYC)."]}}